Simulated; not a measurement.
{"formula": "Cd(BH4)2", "space_group": "P4_2nm", "property": "dielectric response", "method": {"name": "r²SCAN perturbation theory, at 0 K", "program": "dft", "known_error": "In our tests against measurements, in r²SCAN, electronic permittivities of main-group and closed-shell compounds were typically 4% too high (65 crystals)."}, "notes": ["Harmonic stretches of bonds to H lie several per cent above the real ones.", "The indices and the reflectance, at normal incidence, hold well below the gap and above the vibrations, and the polarisability is by Clausius and Mossotti's relation. A single permittivity is a mean over directions, and the single index and the reflectance follow from the mean electronic permittivity. The principal indices are listed lowest first, and the birefringence is their spread.", "Tensors have x along a and y in the plane of a and b, and a Born tensor is that of the atom at its site's listed position, with a row for each direction of the field. An element's sites are numbered in the structure's order.", "The listed frequencies are harmonic, at Γ and transverse, with each degenerate set given once, and a negative one is imaginary. Stability away from Γ wasn't calculated.", "The remaining notes are on the crystal's structure and ground state.", "The gap in r²SCAN is typically 20 to 30% too narrow, by our tests."], "values": {"static_permittivity": null, "electronic_permittivity": 2.97, "ionic_permittivity": null, "refractive_index": 1.72, "principal_refractive_indices": [1.708, 1.732, 1.732], "birefringence": 0.024, "reflectance_below_the_gap": 0.071, "electronic_polarisability_Å3_per_formula_unit": 9.88, "static_permittivity_tensor": null, "electronic_permittivity_tensor": [[3.0, 0, 0], [0, 3.0, 0], [0, 0, 2.92]], "born_charges_e": [{"site": "Cd", "mean": 2.22, "tensor": [[2.23, -0.03, 0], [-0.03, 2.23, 0], [0, 0, 2.19]]}, {"site": "B", "mean": 0.07, "tensor": [[0.13, 0.06, -0.12], [0.06, 0.13, -0.12], [0.05, 0.05, -0.05]]}, {"site": "H1", "mean": -0.26, "tensor": [[-0.16, -0.08, -0.1], [-0.08, -0.16, -0.1], [-0.04, -0.04, -0.48]]}, {"site": "H2", "mean": -0.36, "tensor": [[-0.47, -0.44, -0.03], [-0.44, -0.47, -0.03], [-0.14, -0.14, -0.15]]}, {"site": "H3", "mean": -0.28, "tensor": [[-0.49, 0.02, -0.22], [-0.09, -0.13, -0.07], [-0.29, -0.02, -0.21]]}], "infrared_active_frequencies_cm-1": [-59, 76, 126, 134, 140, 260, 289, 401, 447, 525, 1022, 1030, 1067, 1169, 1184, 1209, 1333, 1351, 2258, 2323, 2326, 2351, 2378, 2537, 2544], "permittivity_that_each_adds": null, "other_optical_frequencies_cm-1": [-163, -92, 85, 99, 207, 226, 350, 393, 443, 520, 1033, 1057, 1060, 1162, 1179, 1220, 1342, 2329, 2365, 2367, 2377, 2557], "highest_polar_longitudinal_frequency_cm-1": 2548}, "structure": {"cell": {"a": 6.014, "c": 5.771}, "sites": [["Cd", "2a", 0, 0, 0], ["B", "4c", 0.2291, 0.2291, 0.2683], ["H", "4c", 0.2042, 0.2042, 0.4733], ["H", "4c", 0.3669, 0.3669, 0.2016], ["H", "8d", 0.054, 0.3017, 0.1892]], "relaxed_in": "r²SCAN", "starting_structure": "a calculated one from the Materials Project"}, "ground_state": {"method": "r²SCAN", "program": "dft", "energy_above_hull_meV_per_atom": 34, "magnetic_order": "none"}, "notes_on_the_results": {"notes": ["The static permittivity is too unsure to count as a result. A vibration at Γ is imaginary, at 163i cm⁻¹, so in r²SCAN the crystal would distort, unless zero-point motion or heat holds it. The ions' response holds only at a minimum. Moving the atoms along the vibration at 163i cm⁻¹ would lower the space group to P4_2. From the electrons and the real vibrations alone, the static permittivity would be 8.11 in the plane of a and b and 5.54 along c, with a mean of 7.25. That leaves out a polar vibration that came out imaginary or at zero, so a real crystal's value may be far higher for a field along that vibration's dipole.", "The lowest optical vibration's kinetic energy is 94% H, and the highest one's 91% H.", "By site, the lowest vibration's kinetic energy is 47% H3, 32% H2 and 15% H1."]}, "run_times": {"this_property": ["r²SCAN DFPT Γ-point phonons, permittivity and Born charges with their ground state (22 atoms, 48 k-points, further k-points of its own for the field's response): 46 s on 16 vCPUs (Intel Xeon)."]}}